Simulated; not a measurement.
{"formula": "ZnMnO2", "space_group": "Pna2_1", "property": "relaxed structure and formation energy", "method": {"name": "r²SCAN+U (U = 1.7 eV on Mn)", "program": "dft", "known_error": "On oxides and halides with a U in our tests, it missed measured formation enthalpies by 0.03 eV per atom and volumes by 1% on average. Its competing phases and elements may have used one too. Put on one zero, their energies agreed within 0.13 meV per atom in nine of ten, but about one magnetic run in fifty ended in another state."}, "notes": ["A learned potential took the relaxation's first steps, and DFT finished it. No distortion of lower symmetry was looked for, except any that an order of spins or orbitals brings, so the crystal may be unstable against one.", "The hull is built from a list of measured and predicted phases of these elements, in the same method. Most of those were relaxed by a learned potential and then loosely by DFT, which in a few left the potential's cell as it was.", "The energies of the metals with a U, and of O₂, F₂ and Cl₂, each have a shift that is fitted to measured formation enthalpies.", "A label such as O1 counts that element's sites, in the structure's order.", "The formation energy is relative to hcp Zn, Mn's fitted energy and O₂'s fitted energy.", "In our tests on oxides of divalent Mn or Ni, the gap in r²SCAN with a U was mostly too narrow, by up to 1.8 eV.", "r²SCAN+U can choose the wrong magnetic order, or give one to a crystal that really has none."], "structure": {"cell": {"a": 5.697, "b": 6.635, "c": 5.319}, "sites": [["Zn", "4a", 0.0792, 0.1253, 0], ["Mn", "4a", 0.0839, 0.6244, 0.0004], ["O", "4a", 0.0765, 0.1184, 0.6285], ["O", "4a", 0.0907, 0.6318, 0.613]], "relaxed_in": "r²SCAN+U (U = 1.7 eV on Mn)", "before_relaxation": {"source": "a calculated one from the Alexandria database", "space_group": "Pna2_1", "cell": {"a": 5.851, "b": 6.743, "c": 5.385}, "sites": [["Zn", "4a", 0.0804, 0.126, 0], ["Mn", "4a", 0.0895, 0.624, 0.0018], ["O", "4a", 0.0733, 0.119, 0.6265], ["O", "4a", 0.0907, 0.6308, 0.6102]]}}, "values": {"formation_energy_eV_per_atom": -1.832, "energy_above_hull_meV_per_atom": 9, "band_gap_eV": 1.21, "gap_is_direct": true, "least_direct_gap_eV": 1.21, "density_g_per_cm3": 5.03, "volume_Å3_per_atom": 12.57, "magnetic_order": "antiferromagnetic", "kind_of_order_is_decided_in_this_method": true, "net_moment_μB_per_formula_unit": 0.0, "dimensions_of_bonding": 3, "is_polar": true, "nearest_neighbours_Å": {"Zn–O": 1.97, "Mn–O": 2.05}, "neighbours": {"Zn": "4 O (3 at 1.97 and 1 at 1.98 Å) [ZnO₄ tetrahedron]", "Mn": "4 O (2 at 2.05 and 2 at 2.06 Å) [MnO₄ tetrahedron]", "O1": "2 Zn at 1.97 and 1.98 Å and 2 Mn at 2.05 Å", "O2": "2 Zn at 1.97 Å and 2 Mn at 2.06 Å"}, "shortest_distances_of_other_pairs_Å": {"Zn–Zn": 3.26, "Zn–Mn": 3.27, "Mn–Mn": 3.27}, "lowest_mixture_of_other_formulas": [{"formula": "MnO", "space_group": "Fm-3m", "share_of_atoms": 0.5, "formation_energy_eV_per_atom": -1.97, "structure_is_from": "the Materials Project"}, {"formula": "ZnO", "space_group": "P6_3mc", "share_of_atoms": 0.5, "formation_energy_eV_per_atom": -1.71, "structure_is_from": "the Materials Project"}], "energy_above_that_mixture_meV_per_atom": 9}, "notes_on_the_results": {"notes": ["Through its 4 O, Zn shares corners with 4 Zn (Zn–O–Zn 112 to 113°) and 8 Mn. Through its 4 O, Mn shares corners with 8 Zn and 4 Mn (Mn–O–Mn 105 to 107°).", "Another structure of this formula, one from the Materials Project in space group P-1, lies 113 meV per atom above the crystal.", "Occupations of the d shells' natural orbitals, out of 1 for each spin, with U = 1.7 eV on Mn: Mn, majority 1.00 × 2, 0.99 × 2, 0.98 and minority 0.08 × 3, 0.04 × 2.", "The band gap is direct, at Γ. The valence bands are as high at the zone-boundary point k = (0.5, 0, 0), to within 0.01 eV. Here k is in the reciprocal axes of the conventional cell."]}, "run_times": {"relaxation_and_ground_state": ["The learned potential PET-OMat, first guess at the structure, which DFT may not use (16 atoms): 13 s on 4 vCPUs (AMD EPYC).", "r²SCAN+U single point, 5 runs (16 atoms, spin-polarised): from 22 s (48 k-points) to 32 s (128 k-points, light settings) on 4 vCPUs (AMD EPYC), summing to 2.2 min.", "r²SCAN+U single point, 15 runs (spin-polarised): from 11 s (16 atoms, 96 k-points, light settings) to 33 s (16 atoms, 200 k-points) on 16 vCPUs (AMD EPYC), summing to 5.3 min.", "r²SCAN+U search for the lowest filling of the orbitals (16 atoms, 3×3×3 k-mesh, spin-polarised, light settings): 52 s on 4 vCPUs (AMD EPYC).", "r²SCAN+U relaxation, 2 runs (16 atoms, spin-polarised): 19 s (48 k-points, 6 steps) and 23 s (96 k-points, 5 steps) on 16 vCPUs (AMD EPYC).", "r²SCAN+U single point with band energies, 2 runs (16 atoms, 200 k-points, spin-polarised): 30 s (bands at 21 k-points) and 45 s (bands at 133 k-points) on 16 vCPUs (AMD EPYC).", "Together these used 2.2 vCPU-hours."]}}